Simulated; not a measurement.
{"formula": "Zr3Ni5", "space_group": "P4/mmm", "property": "electric field gradients and quadrupole couplings", "method": {"name": "r²SCAN", "program": "dft", "known_error": "In our tests on 74 crystals, none a known magnet or with a U, 83 quadrupole couplings lay typically 10% from the measured ones, but small ones can be far off, and in four salts with nearly degenerate d orbitals Fe's Mössbauer splittings were mostly 1.6 to 3 times too large."}, "notes": ["The gradients are those of the magnetic state, whose order, uneven filling of the orbitals or slight distortion can give a site a gradient or an asymmetry that the structure's symmetry forbids. An NQR line leaves out the hyperfine field of that order, which would split it."], "caution": "Some of these results are doubtful; see the notes after them.", "structure": {"cell": {"a": 3.274, "c": 11.021}, "sites": [["Zr", "1a", 0, 0, 0], ["Zr", "2h", 0.5, 0.5, 0.3575], ["Ni", "1b", 0, 0, 0.5], ["Ni", "2g", 0, 0, 0.2449], ["Ni", "2h", 0.5, 0.5, 0.1231]], "relaxed_in": "r²SCAN", "starting_structure": "a calculated one from the Open Quantum Materials Database"}, "values": {"sites": null}, "ground_state": {"method": "r²SCAN", "program": "dft", "energy_above_hull_meV_per_atom": 102, "magnetic_order": "antiferromagnetic", "kind_of_order_is_decided_in_this_method": false}, "notes_on_the_results": {"notes": ["The gradients are for atoms at rest. Vzz is the tensor's principal value of largest size, in 10²¹ V/m², and η its asymmetry. C_Q is the size of eQVzz/h, for ⁶¹Ni, which has spin 3/2 and Q = +162 mb (Stone, IAEA, INDC(NDS)-0833, 2021). A site's number counts its element's sites in the structure's order. None is given as a value, since a gradient at Ni didn't settle.", "The gradient at Ni1 didn't settle, since its Vzz of about −0.20 changes by 0.14 on a coarser mesh of k-points.", "At Ni2, Vzz = −3.41 along c (along its bonds to Ni and Zr) and η = 0, so ⁶¹Ni has C_Q = 13.3 MHz and its NQR line at 6.67 MHz.", "At Ni3, Vzz = −3.40 along c (along its bonds to Ni and Zr) and η = 0, so ⁶¹Ni has C_Q = 13.3 MHz and its NQR line at 6.66 MHz.", "By Löwdin's projections, Ni2's d orbitals hold 8.86 electrons, and dxy + dx²−y² − (dxz + dyz)/2 − dz² is −0.02, with z along the axis of Vzz; Ni3's d orbitals hold 8.87 electrons, and dxy + dx²−y² − (dxz + dyz)/2 − dz² is 0.00, with z along the axis of Vzz. These counts move charge from anions to cations, so they compare only between sites with like neighbours, and to about 0.03 electron. A positive imbalance makes Vzz more positive, but uneven p orbitals, which aren't counted, often outweigh it.", "Vzz at other sites: Zr1 +1.45, Zr2 +2.86.", "At another element's site that isn't called unsure, a coarser mesh of k-points may change the gradient by up to a quarter, or by 0.04 × 10²¹ V/m² where it is small.", "The remaining notes are on the crystal's structure and ground state.", "Another structure of this formula, one from Alexandria in space group Cmcm, lies 68 meV per atom below the crystal.", "The magnetic order is undecided, since the lowest states are too close to rank with confidence. Only some starts reach its moments, and DFT often gives such a metal moments that the real one lacks, so this one's may not be real."]}, "run_times": {"this_property": ["r²SCAN single point with electric field gradients, 2 runs (16 atoms, spin-polarised): 29 s (384 k-points) and 50 s (784 k-points) on 16 vCPUs (Intel Xeon).", "r²SCAN single point (16 atoms, 512 k-points, spin-polarised): 59 s on 16 vCPUs (Intel Xeon).", "Together these used 37 vCPU-minutes."]}}